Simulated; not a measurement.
{"formula": "Cs2NaSbS4", "space_group": "Fddd", "property": "relaxed structure and formation energy", "method": {"name": "r²SCAN+rVV10", "program": "dft"}, "notes": ["A learned potential took the relaxation's first steps, and DFT finished it. No distortion of lower symmetry was looked for, except any that an order of spins or orbitals brings, so the crystal may be unstable against one.", "The values with spin–orbit coupling rest on a further run, with no atom moved. All the others leave it out.", "The hull is built from a list of measured and predicted phases of these elements, in the same method. Most of those were relaxed by a learned potential and then loosely by DFT, which in a few left the potential's cell as it was.", "The formation energy is relative to bcc Cs, bcc Na, rhombohedral Sb and orthorhombic S₈.", "Our list of phases has no other structure of this formula, so none was compared.", "The gap in r²SCAN+rVV10 is typically 20 to 30% too narrow, by our tests."], "structure": {"origin_choice": 2, "cell": {"a": 6.418, "b": 13.749, "c": 24.797}, "sites": [["Cs", "16g", 0.125, 0.125, 0.3026], ["Na", "8a", 0.125, 0.125, 0.125], ["Sb", "8b", 0.125, 0.125, 0.625], ["S", "32h", 0.0848, 0.2734, 0.8219]], "relaxed_in": "r²SCAN+rVV10", "before_relaxation": {"source": "a calculated one from the Alexandria database", "space_group": "Fddd", "origin_choice": 2, "cell": {"a": 6.549, "b": 14.415, "c": 25.708}, "sites": [["Cs", "16g", 0.125, 0.125, 0.3058], ["Na", "8a", 0.125, 0.125, 0.125], ["Sb", "8b", 0.125, 0.125, 0.625], ["S", "32h", 0.0821, 0.2763, 0.8237]]}}, "values": {"formation_energy_eV_per_atom": -0.991, "energy_above_hull_meV_per_atom": 80, "cohesive_energy_eV_per_atom": 3.22, "band_gap_eV": 2.51, "gap_is_direct": true, "least_direct_gap_eV": 2.51, "density_g_per_cm3": 3.27, "volume_Å3_per_atom": 34.19, "magnetic_order": "none", "formation_energy_with_spin_orbit_eV_per_atom": -0.989, "band_gap_with_spin_orbit_eV": 2.52, "least_direct_gap_with_spin_orbit_eV": 2.52, "dimensions_of_bonding": 3, "is_polar": false, "nearest_neighbours_Å": {"Sb–S": 2.35, "Na–S": 2.68, "Cs–S": 3.62}, "neighbours": {"Cs": "8 S at 3.62 to 4.05 Å", "Na": "4 S at 2.68 Å [NaS₄ tetrahedron, angles 92 to 121°]", "Sb": "4 S at 2.35 Å [SbS₄ tetrahedron]", "S": "1 Sb at 2.35 Å, 1 Na at 2.68 Å and 4 Cs at 3.62 to 4.05 Å"}, "shortest_distances_of_other_pairs_Å": {"Na–Sb": 3.21}, "lowest_mixture_of_other_formulas": [{"formula": "Cs3SbS4", "space_group": "Pnma", "share_of_atoms": 0.667, "formation_energy_eV_per_atom": -1.135, "structure_is_from": "the Materials Project"}, {"formula": "Na3SbS4", "space_group": "P-42_1c", "share_of_atoms": 0.333, "formation_energy_eV_per_atom": -0.943}], "energy_above_that_mixture_meV_per_atom": 80}, "notes_on_the_results": {"notes": ["Through its 4 S, Na shares edges with 2 Sb. Through its 4 S, Sb shares edges with 2 Na. That count leaves out Cs.", "No moments survive from a start with parallel spins.", "The band gap is direct, at Γ."], "on_the_method": {"known_error": "On compounds with a large volume per atom in our tests, it missed measured formation enthalpies by 0.06 eV per atom and volumes by 1.7% on average. Its competing phases and elements may have used any of our builds. Put on one zero, their energies agreed within 0.13 meV per atom in nine of ten, but about one magnetic run in fifty ended in another state."}}, "run_times": {"relaxation_and_ground_state": ["The learned potential PET-MAD, first guess at the structure, which DFT may not use (16 atoms): 7 s on 4 vCPUs (AMD EPYC).", "r²SCAN+rVV10 single point, 2 runs (16 atoms): 13 s (12 k-points) and 39 s (20 k-points, spin-polarised) on 4 vCPUs (Intel Xeon).", "r²SCAN+rVV10 single point (16 atoms, 80 k-points): 11 s on 16 vCPUs (Intel Xeon).", "r²SCAN+rVV10 relaxation (16 atoms, 20 k-points, 8 steps): 17 s on 16 vCPUs (Intel Xeon).", "r²SCAN+rVV10 single point with band energies, 2 runs (16 atoms, 20 k-points): 12 s (bands at 32 k-points) and 16 s (bands at 17 k-points) on 16 vCPUs (Intel Xeon).", "r²SCAN+rVV10 single point with band energies (16 atoms, 20 k-points, bands at 6 k-points): 20 s on 4 vCPUs (Intel Xeon).", "r²SCAN+rVV10+SOC single point with band energies (16 atoms, 12 k-points, bands at 9 k-points): 24 s on 16 vCPUs (Intel Xeon).", "Together these used 27 vCPU-minutes."]}}